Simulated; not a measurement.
{"formula": "SrIrGe", "space_group": "P2_13", "property": "Mössbauer parameters", "of": {"nucleus": "193Ir"}, "method": {"name": "r²SCAN", "program": "dft", "known_error": "These runs use's own PAW data, which differ from the ground state's."}, "notes": ["Spin–orbit coupling is left out, which can move the gradients at and beside Ir. In our tests it moved some heavy elements' by next to nothing, and Bi's in Bi₂Se₃ by over half."], "caution": "The crystal's structure or ground state is in some doubt; see the notes after the results.", "structure": {"cell": {"a": 6.601}, "sites": [["Sr", "4a", 0.106, 0.106, 0.106], ["Ir", "4a", 0.8337, 0.8337, 0.8337], ["Ge", "4a", 0.4067, 0.4067, 0.4067]], "relaxed_in": "r²SCAN", "starting_structure": "a calculated one from the Alexandria database"}, "values": {"sites": {"Ir": {"isomer_shift_mm_per_s": 1.16, "quadrupole_splitting_mm_per_s": 3.15, "Vzz_1e21_V_per_m2": 20.5, "asymmetry": 0, "Vzz_axis": "along ⟨111⟩"}}}, "ground_state": {"method": "r²SCAN", "program": "dft", "energy_above_hull_meV_per_atom": 23, "magnetic_order": "none"}, "notes_on_the_results": {"notes": ["The parameters are for atoms at rest. Velocities are for the γ ray of 73 keV. The splitting has the sign of eQVzz, for the ground level's tabulated quadrupole moment Q of +751 mb (Stone, IAEA, INDC(NDS)-0833, 2021).", "By Löwdin's projections in the DFT code, Ir's d orbitals hold 8.22 electrons, and dxy + dx²−y² − (dxz + dyz)/2 − dz² is −0.34, with z along the axis of Vzz. These counts move charge from anions to cations, so they compare only between sites with like neighbours, and to about 0.03 electron. A positive imbalance makes Vzz more positive, but uneven p orbitals, which aren't counted, often outweigh it.", "The isomer shift is against Ir metal, from the density at the nucleus by a straight line that is fitted to the measured shifts of 7 sites. So few sites make the known error itself unsure, and five of them are complex ions, which we calculated in salts of our own choice.", "The remaining notes are on the crystal's structure and ground state.", "Another structure of this formula, one from Alexandria in space group P4/nmm, lies 11 meV per atom below the crystal."]}, "run_times": {"this_property": ["r²SCAN single point with electric field gradients (12 atoms, 686 k-points): 76 s on 4 vCPUs (Intel Xeon).", "r²SCAN single point with electric field gradients on a coarser k-mesh as a check (12 atoms, 432 k-points): 31 s on 4 vCPUs (Intel Xeon).", "r²SCAN single point (12 atoms, 432 k-points): 44 s on 4 vCPUs (Intel Xeon).", "Together these used 10 vCPU-minutes."]}}